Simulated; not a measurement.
{"material": "Ni₂P on ZnO(10-10)", "family": "contacts to zinc oxide and gallium oxide", "design": {"semiconductor": "ZnO", "face": "(10-10)", "contact": "Ni2P"}, "name": "Ni₂P on ZnO(10-10)", "semiconductor": "ZnO", "semiconductor_face": "(10-10)", "contact": "Ni2P", "contact_structure": "relaxed from COD 1537576", "contact_space_group": "P-62m", "spin": "none, so any magnetic order is left out", "terminating_element": null, "segregated_element": null, "method": "Periodic cells of alternating semiconductor and contact, each with two interfaces and its own orientation of the contact, which takes the strain. The learned potential PET-MAD chose each cell's endings and arrangement. Our DFT code then relaxed all but the semiconductor's middle in r²SCAN (PAW, 480 eV). A barrier joins r²SCAN's Fermi level to the bulk's HSE06 band edges through the electrostatic potential in that middle, with spin–orbit coupling in the valence edge. It and the interface energy are means of the cell's two interfaces. The interface energy is against the bulk semiconductor and the strained contact, whose strain energy is the learned potential's, at the chemical potentials given, which are in the middle of any range that is left free, and against the pure element for any added atoms. That with no reservoir has each cell at the potentials that favour it least, of those that the two crystals allow. A relaxation has settled once its forces are under 0.12 eV/Å and the next step promises under 0.03 eV, or once they are under 0.35 eV/Å and two steps have gained under 0.03 eV.", "check_against_measurements": {"summary": "This method failed its comparison with measurements on such contacts. Against published electron barriers of 28 contacts on ZnO and β-Ga₂O₃, it was 0.57 eV off (root mean square), and 0.28 eV too low on average. The difference between two contacts was 0.75 eV off, which is worse than the 0.25 eV of predicting none, as it makes barriers vary with the metal far more than measured ones do. Compounds and interface energies are unchecked. That comparison came before the search was made to favour stoichiometric faces, and a rerun of most of its cases was still worse than predicting none. The calculated gaps of ZnO and β-Ga₂O₃ are only 2.50 and 4.19 eV, against a measured 3.35 (as quoted in Allen's thesis, University of Canterbury, 2008) and 4.88 (as quoted by Mock et al., Physical Review B 96, 245205, 2017), so hole barriers are probably too low. So these values are this method's, and aren't known to be a real contact's.", "properties": {}}, "notes": ["with one cell, the barrier is that of the arrangement found, and another search could give a different one", "every interface is clean and at 0 K; the search lets the outer 3 to 4 Å of each crystal mix, which for a reactive metal can take up most or all of the contact, as that may be only 11 Å thick", "the search is short and can miss the lowest arrangement, and the barriers have no image lowering or band bending", "the k-mesh is shifted to leave out the zone's centre, so states at a band's very edge aren't sampled; a negative barrier means that the Fermi level lies in the band, and its size is rough", "VASP supplied the band edges' small steps from the k-mesh to the true extrema, and the spin–orbit shift", "in choosing the cells, any more or less O than a stoichiometric face has was priced at whichever end of the semiconductor's range of chemical potentials favours it least"], "caution": "Some of these results are doubtful; see the notes after them.", "electron_barrier_eV": 0.27, "hole_barrier_eV": 2.23, "hse06_band_gap_eV": 2.5, "interface_energy_J_per_m2": 1.35, "interface_energy_with_no_reservoir_J_per_m2": 1.56, "values_are": "means over the cells", "cells_without_a_result": 0, "barrier_standard_error_eV": 0.27, "barrier_standard_error_is": "from the 0.27 eV by which such a contact's cells usually scatter", "chemical_potentials_against_the_elements_eV": {"Zn": -1.64, "O": -1.64, "Ni": -0.37, "P": -0.74}, "cells": [{"contact_face": "(11-20)", "contact_strains_percent": [3.9, -3.4], "area_angstrom2": 67.7, "formula": "Ni53O64P24Zn64", "electron_barrier_eV": 0.27, "hole_barrier_eV": 2.23, "interface_energy_J_per_m2": 1.35, "k_mesh": [4, 4, 1], "largest_force_eV_per_angstrom": 0.064, "relaxation_settled": true, "thickest_mixed_layer_angstrom": 0.0, "contact_atoms": 77, "contact_atoms_over_3.6_angstrom_from_the_semiconductors": 54, "structure_from_the_learned_potential": {"lattice_angstrom": [[6.478, 0.0, 0.0], [0.0, 10.451, 0.0], [-1.616, -5.225, 35.306]], "species": ["Ni", "Ni", "Ni", "Ni", "Ni", "Ni", "Ni", "Ni", "Ni", "Ni", "P", "P", "P", "P", "P", "P", "Ni", "Ni", "Ni", "Ni", "Ni", "Ni", "Ni", "Ni", "Zn", "Zn", "Zn", "Zn", "O", "O", "O", "O", "O", "O", "O", "O", "Zn", "Zn", "Zn", "Zn", "Zn", "Zn", "O", "Zn", "Zn", "O", "O", "O", "O", "O", "O", "O", "Zn", "Zn", "Zn", "Zn", "Zn", "O", "Zn", "O", "Zn", "O", "Zn", "O", "Zn", "O", "Zn", "O", "Zn", "O", "Zn", "O", "Zn", "O", "Zn", "O", "Zn", "O", "Zn", "O", "Zn", "O", "Zn", "O", "Zn", "O", "Zn", "O", "Zn", "O", "Zn", "O", "Zn", "O", "Zn", "O", "Zn", "O", "Zn", "O", "Zn", "O", "Zn", "O", "Zn", "O", "Zn", "O", "Zn", "O", "Zn", "O", "Zn", "O", "Zn", "O", "Zn", "O", "Zn", "O", "Zn", "Zn", "Zn", "Zn", "O", "O", "O", "O", "Zn", "O", "O", "O", "O", "Zn", "Zn", "Zn", "O", "Zn", "Zn", "O", "Zn", "Zn", "O", "O", "O", "O", "O", "O", "Zn", "Zn", "Zn", "Zn", "Ni", "Ni", "Ni", "Ni", "Ni", "Ni", "Ni", "Ni", "Ni", "P", "P", "P", "P", "P", "P", "Ni", "Ni", "Ni", "Ni", "Ni", "Ni", "Ni", "Ni", "Ni", "Ni", "Ni", "Ni", "P", "P", "P", "P", "P", "P", "Ni", "Ni", "Ni", "Ni", "Ni", "Ni", "Ni", "Ni", "Ni", "Ni", "Ni", "Ni", "P", "P", "P", "P", "P", "P", "Ni", "Ni"], "cartesian_positions_angstrom": [[3.23, 0.914, -14.992], [3.23, 4.981, -14.952], [-0.006, 0.933, -14.964], [6.471, 4.968, -14.935], [4.844, 2.951, -14.495], [1.622, 2.951, -14.494], [1.618, 9.501, -14.17], [4.845, 9.501, -14.17], [4.847, 6.858, -14.144], [1.616, 6.857, -14.146], [-0.006, 8.174, -13.318], [3.232, 8.175, -13.308], [1.602, 4.738, -13.175], [4.861, 4.738, -13.175], [1.601, 1.153, -13.196], [4.86, 1.152, -13.197], [-0.008, 10.323, -12.492], [3.231, 10.346, -12.487], [6.471, 6.016, -12.464], [3.232, 5.997, -12.465], [4.658, 2.916, -12.025], [1.821, 2.916, -12.026], [1.611, 8.163, -11.919], [4.854, 8.164, -11.918], [4.854, 5.306, -10.38], [1.616, 5.306, -10.38], [4.852, 10.463, -10.333], [1.619, 10.463, -10.333], [1.639, 3.299, -10.206], [4.838, 3.299, -10.207], [1.615, 8.49, -10.058], [4.855, 8.49, -10.056], [6.475, 0.643, -9.394], [-0.003, 5.823, -9.36], [3.236, 5.829, -9.361], [3.236, 0.63, -9.372], [6.478, 2.628, -9.366], [3.239, 2.612, -9.305], [6.474, 7.791, -9.232], [3.235, 7.795, -9.231], [-0.001, 10.453, -7.49], [-0.002, 5.195, -7.466], [6.478, 3.222, -7.487], [3.237, 5.204, -7.465], [3.238, 10.443, -7.473], [3.239, 3.231, -7.452], [6.476, 8.475, -7.406], [3.238, 8.468, -7.401], [4.859, 5.847, -6.553], [1.616, 5.847, -6.553], [4.86, 0.626, -6.56], [1.616, 0.626, -6.56], [1.612, 2.606, -6.528], [4.865, 2.606, -6.528], [1.615, 7.83, -6.492], [4.86, 7.83, -6.492], [4.859, 0.013, -4.67], [4.858, 8.484, -4.652], [4.858, 5.229, -4.664], [4.86, 3.249, -4.675], [1.619, 0.013, -4.67], [1.619, 8.484, -4.652], [1.619, 5.229, -4.664], [1.618, 3.25, -4.674], [3.239, 7.846, -3.74], [3.239, 5.866, -3.74], [3.239, 2.62, -3.74], [3.239, 0.64, -3.74], [6.478, 7.846, -3.74], [6.478, 5.866, -3.74], [6.478, 2.62, -3.74], [6.478, 0.64, -3.74], [6.478, 0.008, -1.87], [6.478, 8.479, -1.87], [6.478, 5.233, -1.87], [6.478, 3.253, -1.87], [3.239, 0.008, -1.87], [3.239, 8.479, -1.87], [3.239, 5.233, -1.87], [3.239, 3.253, -1.87], [4.858, 7.846, -0.935], [4.858, 5.866, -0.935], [4.858, 2.62, -0.935], [4.858, 0.64, -0.935], [1.619, 7.846, -0.935], [1.619, 5.866, -0.935], [1.619, 2.62, -0.935], [1.619, 0.64, -0.935], [1.619, 0.008, 0.935], [1.619, 8.479, 0.935], [1.619, 5.233, 0.935], [1.619, 3.253, 0.935], [4.858, 0.008, 0.935], [4.858, 8.479, 0.935], [4.858, 5.233, 0.935], [4.858, 3.253, 0.935], [6.478, 7.846, 1.87], [6.478, 5.866, 1.87], [6.478, 2.62, 1.87], [6.478, 0.64, 1.87], [3.239, 7.846, 1.87], [3.239, 5.866, 1.87], [3.239, 2.62, 1.87], [3.239, 0.64, 1.87], [3.239, 0.008, 3.74], [3.239, 8.479, 3.74], [3.239, 5.233, 3.74], [3.239, 3.253, 3.74], [6.478, 0.008, 3.74], [6.478, 8.479, 3.74], [6.478, 5.233, 3.74], [6.478, 3.253, 3.74], [1.62, 7.852, 4.679], [1.62, 5.872, 4.664], [1.621, 2.616, 4.65], [1.619, 0.637, 4.669], [4.858, 7.852, 4.679], [4.858, 5.872, 4.663], [4.856, 2.616, 4.65], [4.858, 0.636, 4.669], [4.858, 5.23, 6.512], [4.855, 10.445, 6.521], [1.622, 10.444, 6.52], [1.619, 5.23, 6.513], [1.628, 3.248, 6.524], [4.852, 3.248, 6.525], [4.858, 8.465, 6.576], [1.625, 8.465, 6.576], [0.001, 2.574, 7.395], [6.477, 5.89, 7.43], [3.239, 5.876, 7.441], [-0.0, 0.602, 7.452], [3.238, 0.612, 7.455], [3.239, 2.587, 7.436], [0.003, 7.863, 7.511], [3.241, 7.852, 7.514], [0.0, 3.285, 9.229], [6.475, 5.249, 9.263], [3.24, 5.248, 9.279], [3.238, 3.276, 9.3], [3.238, 10.421, 9.324], [0.001, 10.437, 9.331], [0.006, 8.449, 9.443], [3.243, 8.438, 9.447], [4.851, 0.724, 10.102], [1.626, 0.723, 10.106], [1.614, 5.846, 10.207], [4.862, 5.852, 10.21], [4.864, 2.741, 10.224], [1.614, 2.739, 10.229], [4.868, 7.822, 10.421], [1.622, 7.816, 10.422], [1.652, 4.928, 11.909], [4.825, 4.946, 11.918], [4.817, 0.936, 11.994], [1.645, 0.925, 12.001], [6.474, 2.923, 12.128], [6.458, 9.454, 12.636], [3.245, 9.482, 12.65], [0.014, 6.863, 12.689], [3.214, 6.841, 12.698], [4.848, 8.164, 13.267], [1.617, 8.197, 13.278], [0.003, 4.73, 13.277], [3.236, 4.709, 13.312], [6.468, 1.133, 13.322], [3.234, 1.189, 13.357], [1.805, 3.007, 13.856], [4.669, 3.001, 13.854], [1.612, 10.193, 14.558], [4.853, 10.191, 14.572], [4.855, 6.208, 14.605], [1.611, 6.216, 14.632], [3.237, 8.203, 14.925], [6.468, 8.203, 14.931], [3.231, 1.53, 15.491], [6.475, 1.581, 15.438], [3.237, 4.418, 15.477], [6.471, 4.356, 15.414], [1.623, 2.976, 16.146], [4.845, 2.972, 16.146], [3.238, 6.482, 16.264], [6.467, 6.453, 16.245], [3.234, 9.913, 16.267], [6.474, 9.938, 16.248], [1.617, 8.198, 16.934], [4.853, 8.202, 16.938], [1.608, 0.914, 17.415], [4.858, 0.915, 17.414], [1.607, 5.012, 17.402], [4.86, 5.009, 17.405], [3.235, 2.964, 17.689], [6.473, 2.963, 17.674], [3.239, 6.815, 18.418], [6.47, 6.811, 18.403], [3.237, 9.57, 18.427], [6.473, 9.573, 18.413], [1.613, 8.187, 19.243], [4.858, 8.189, 19.254], [3.233, 1.222, 19.07], [6.472, 1.224, 19.066], [3.233, 4.706, 19.054], [6.474, 4.702, 19.05], [1.614, 2.937, 19.664], [4.856, 2.94, 19.666]]}, "structure_relaxed_in_r2scan": {"lattice_angstrom": [[6.478, 0.0, 0.0], [0.0, 10.451, 0.0], [-1.62, -5.216, 35.304]], "species": ["Ni", "Ni", "Ni", "Ni", "Ni", "Ni", "Ni", "Ni", "Ni", "Ni", "P", "P", "P", "P", "P", "P", "Ni", "Ni", "Ni", "Ni", "Ni", "Ni", "Ni", "Ni", "Zn", "Zn", "Zn", "Zn", "O", "O", "O", "O", "O", "O", "O", "O", "Zn", "Zn", "Zn", "Zn", "Zn", "Zn", "O", "Zn", "Zn", "O", "O", "O", "O", "O", "O", "O", "Zn", "Zn", "Zn", "Zn", "Zn", "O", "Zn", "O", "Zn", "O", "Zn", "O", "Zn", "O", "Zn", "O", "Zn", "O", "Zn", "O", "Zn", "O", "Zn", "O", "Zn", "O", "Zn", "O", "Zn", "O", "Zn", "O", "Zn", "O", "Zn", "O", "Zn", "O", "Zn", "O", "Zn", "O", "Zn", "O", "Zn", "O", "Zn", "O", "Zn", "O", "Zn", "O", "Zn", "O", "Zn", "O", "Zn", "O", "Zn", "O", "Zn", "O", "Zn", "O", "Zn", "O", "Zn", "O", "Zn", "Zn", "Zn", "Zn", "O", "O", "O", "O", "Zn", "O", "O", "O", "O", "Zn", "Zn", "Zn", "O", "Zn", "Zn", "O", "Zn", "Zn", "O", "O", "O", "O", "O", "O", "Zn", "Zn", "Zn", "Zn", "Ni", "Ni", "Ni", "Ni", "Ni", "Ni", "Ni", "Ni", "Ni", "P", "P", "P", "P", "P", "P", "Ni", "Ni", "Ni", "Ni", "Ni", "Ni", "Ni", "Ni", "Ni", "Ni", "Ni", "Ni", "P", "P", "P", "P", "P", "P", "Ni", "Ni", "Ni", "Ni", "Ni", "Ni", "Ni", "Ni", "Ni", "Ni", "Ni", "Ni", "P", "P", "P", "P", "P", "P", "Ni", "Ni"], "cartesian_positions_angstrom": [[3.236, 0.881, -15.031], [3.237, 4.988, -14.933], [-0.005, 0.91, -14.984], [6.472, 4.97, -14.909], [4.836, 2.944, -14.518], [1.634, 2.944, -14.518], [1.628, 9.478, -14.205], [4.842, 9.477, -14.204], [4.853, 6.869, -14.145], [1.618, 6.868, -14.145], [-0.004, 8.166, -13.311], [3.236, 8.17, -13.295], [1.6, 4.704, -13.102], [4.871, 4.703, -13.103], [1.595, 1.128, -13.214], [4.876, 1.127, -13.214], [-0.003, 10.318, -12.511], [3.235, 10.362, -12.501], [6.473, 6.006, -12.463], [3.237, 5.991, -12.474], [4.553, 2.84, -12.035], [1.921, 2.841, -12.034], [1.615, 8.196, -11.919], [4.856, 8.196, -11.918], [4.866, 5.349, -10.39], [1.609, 5.349, -10.391], [4.857, 10.483, -10.345], [1.618, 10.483, -10.345], [1.642, 3.341, -10.226], [4.834, 3.34, -10.228], [1.618, 8.518, -10.037], [4.856, 8.518, -10.037], [6.476, 0.675, -9.398], [-0.001, 5.854, -9.347], [3.238, 5.856, -9.366], [3.238, 0.659, -9.379], [6.476, 2.664, -9.394], [3.238, 2.646, -9.313], [6.476, 7.82, -9.219], [3.237, 7.82, -9.22], [-0.001, 10.474, -7.506], [-0.0, 5.205, -7.473], [6.477, 3.234, -7.493], [3.238, 5.218, -7.481], [3.238, 10.46, -7.49], [3.238, 3.247, -7.449], [6.477, 8.499, -7.387], [3.238, 8.488, -7.383], [4.858, 5.857, -6.55], [1.618, 5.857, -6.55], [4.859, 0.638, -6.56], [1.617, 0.638, -6.56], [1.61, 2.615, -6.538], [4.866, 2.615, -6.538], [1.615, 7.839, -6.492], [4.861, 7.839, -6.492], [4.859, 0.015, -4.679], [4.858, 8.488, -4.643], [4.858, 5.23, -4.67], [4.86, 3.251, -4.674], [1.619, 0.015, -4.679], [1.619, 8.488, -4.643], [1.62, 5.23, -4.67], [1.618, 3.251, -4.674], [3.239, 7.846, -3.74], [3.239, 5.866, -3.74], [3.239, 2.62, -3.74], [3.239, 0.64, -3.74], [6.478, 7.846, -3.74], [6.478, 5.866, -3.74], [6.478, 2.62, -3.74], [6.478, 0.64, -3.74], [6.478, 0.008, -1.87], [6.478, 8.479, -1.87], [6.478, 5.233, -1.87], [6.478, 3.253, -1.87], [3.239, 0.008, -1.87], [3.239, 8.479, -1.87], [3.239, 5.233, -1.87], [3.239, 3.253, -1.87], [4.858, 7.846, -0.935], [4.858, 5.866, -0.935], [4.858, 2.62, -0.935], [4.858, 0.64, -0.935], [1.619, 7.846, -0.935], [1.619, 5.866, -0.935], [1.619, 2.62, -0.935], [1.619, 0.64, -0.935], [1.619, 0.008, 0.935], [1.619, 8.479, 0.935], [1.619, 5.233, 0.935], [1.619, 3.253, 0.935], [4.858, 0.008, 0.935], [4.858, 8.479, 0.935], [4.858, 5.233, 0.935], [4.858, 3.253, 0.935], [6.478, 7.846, 1.87], [6.478, 5.866, 1.87], [6.478, 2.62, 1.87], [6.478, 0.64, 1.87], [3.239, 7.846, 1.87], [3.239, 5.866, 1.87], [3.239, 2.62, 1.87], [3.239, 0.64, 1.87], [3.239, 0.008, 3.74], [3.239, 8.479, 3.74], [3.239, 5.233, 3.74], [3.239, 3.253, 3.74], [6.478, 0.008, 3.74], [6.478, 8.479, 3.74], [6.478, 5.233, 3.74], [6.478, 3.253, 3.74], [1.619, 7.851, 4.685], [1.62, 5.872, 4.654], [1.622, 2.615, 4.657], [1.619, 0.637, 4.666], [4.858, 7.852, 4.686], [4.858, 5.872, 4.654], [4.856, 2.615, 4.657], [4.859, 0.636, 4.667], [4.86, 5.226, 6.506], [4.856, 10.443, 6.527], [1.622, 10.442, 6.525], [1.619, 5.226, 6.508], [1.629, 3.244, 6.529], [4.849, 3.244, 6.529], [4.856, 8.465, 6.576], [1.623, 8.464, 6.575], [0.0, 2.563, 7.403], [6.477, 5.896, 7.404], [3.24, 5.88, 7.415], [0.001, 0.595, 7.454], [3.238, 0.609, 7.45], [3.239, 2.581, 7.459], [0.001, 7.87, 7.528], [3.239, 7.854, 7.526], [0.0, 3.288, 9.224], [6.475, 5.252, 9.24], [3.242, 5.251, 9.256], [3.238, 3.278, 9.32], [3.237, 10.414, 9.33], [0.002, 10.439, 9.351], [0.004, 8.447, 9.456], [3.239, 8.43, 9.455], [4.843, 0.747, 10.088], [1.635, 0.745, 10.097], [1.616, 5.822, 10.175], [4.862, 5.83, 10.181], [4.874, 2.752, 10.235], [1.604, 2.748, 10.24], [4.863, 7.795, 10.429], [1.62, 7.788, 10.435], [1.641, 4.939, 11.91], [4.841, 4.963, 11.929], [4.856, 0.932, 11.998], [1.612, 0.916, 12.01], [6.475, 2.938, 12.146], [6.451, 9.462, 12.704], [3.257, 9.493, 12.711], [0.033, 6.887, 12.726], [3.2, 6.861, 12.733], [4.85, 8.156, 13.268], [1.621, 8.22, 13.297], [0.008, 4.751, 13.276], [3.236, 4.708, 13.274], [6.468, 1.146, 13.344], [3.238, 1.204, 13.306], [1.814, 2.998, 13.865], [4.661, 2.994, 13.867], [1.606, 10.21, 14.648], [4.864, 10.217, 14.66], [4.864, 6.199, 14.651], [1.606, 6.209, 14.694], [3.247, 8.209, 14.964], [6.463, 8.207, 14.973], [3.233, 1.554, 15.467], [6.476, 1.603, 15.454], [3.24, 4.402, 15.457], [6.469, 4.339, 15.412], [1.624, 2.983, 16.142], [4.846, 2.976, 16.143], [3.243, 6.478, 16.267], [6.465, 6.459, 16.263], [3.238, 9.936, 16.28], [6.471, 9.946, 16.281], [1.619, 8.228, 16.975], [4.852, 8.231, 16.984], [1.612, 0.912, 17.395], [4.857, 0.916, 17.406], [1.609, 5.05, 17.364], [4.861, 5.047, 17.375], [3.234, 2.978, 17.659], [6.474, 2.977, 17.657], [3.241, 6.827, 18.42], [6.468, 6.83, 18.416], [3.235, 9.602, 18.444], [6.473, 9.599, 18.443], [1.615, 8.207, 19.248], [4.855, 8.211, 19.274], [3.232, 1.241, 19.077], [6.476, 1.241, 19.076], [3.233, 4.71, 19.032], [6.477, 4.71, 19.03], [1.616, 2.905, 19.63], [4.853, 2.917, 19.632]]}}], "notes_on_the_results": {"notes": ["at electron barriers under 0.37 eV the Fermi level is inside r²SCAN's own conduction band, whose electrons may hold the barrier up", "the search could add or remove atoms at the chemical potentials given, as if from a reservoir, and the interface energy includes what that gained; had the two crystals been their only source, with pure elements left over, the same cells would give 1.56 J/m², or less if those elements reacted in turn"]}, "run_times": ["structure search with the learned potential PET-MAD (205 atoms): 1,230 s on 16 vCPUs (AMD EPYC).", "r²SCAN relaxation in our DFT code (205 atoms): 244 s on 16 vCPUs (Intel Xeon).", "r²SCAN single point in our DFT code (205 atoms): 2,502 s on 16 vCPUs (AMD EPYC)."]}